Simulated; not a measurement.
{"formula": "Ba2CuUO6", "space_group": "I4/mmm", "property": "effective masses", "method": {"name": "r²SCAN without spin–orbit coupling or phonons, as the bare bands' conductivity masses, averaged over each edge's carriers at 300 K", "program": "The DFT code and BoltzTraP2 26.3.1"}, "notes": ["A carrier's mass is the harmonic mean over directions.", "The distance to the next band is the least at one k-point, among the states within 0.1 eV of the edge.", "The moments are held in their order, which a real crystal may have lost at 300 K. Another order, even of nearly the same energy, can halve or double a heavy mass.", "Values are capped at 50 mₑ. A heavier mass is only rough, and the interpolation's noise can make it far too light.", "In reality an actinide's 5f bands are much changed by spin–orbit coupling and by correlation, which are left out, so the figures for any edge that is made of them are only a rough guide.", "The remaining notes are on the crystal's structure and ground state.", "With spin–orbit coupling a gap in r²SCAN is usually too narrow, so it needn't be nearer the real one than the gap without.", "r²SCAN can choose the wrong magnetic order, or give one to a crystal that really has none."], "caution": "Some of these results are doubtful; see the notes after them.", "structure": {"cell": {"a": 5.769, "c": 8.93}, "sites": [["Ba", "4d", 0, 0.5, 0.25], ["Cu", "2a", 0, 0, 0], ["U", "2b", 0, 0, 0.5], ["O", "4e", 0, 0, 0.2733], ["O", "8h", 0.2421, 0.2421, 0]], "relaxed_in": "r²SCAN", "starting_structure": "a calculated one from the Materials Project"}, "values": {"electron_mass_mₑ": "over 50", "electron_masses_by_direction_mₑ": {"in the ab plane": 50, "along c": "over 50"}, "electron_density_of_states_mass_mₑ": 30, "effective_density_of_conduction_states_at_300_K_per_cm3": 4.1e+21, "distance_to_the_next_conduction_band_of_its_spin_eV": 0.01, "hole_mass_mₑ": 1.4, "hole_masses_by_direction_mₑ": {"in the ab plane": 0.98, "along c": 35}, "hole_density_of_states_mass_mₑ": 4.3, "effective_density_of_valence_states_at_300_K_per_cm3": 2.2e+20, "distance_to_the_next_valence_band_of_its_spin_eV": 0.02}, "ground_state": {"method": "r²SCAN", "program": "dft", "energy_above_hull_meV_per_atom": 21, "magnetic_order": "antiferromagnetic"}, "notes_on_the_results": {"notes": ["Electrons: 49.5 mₑ in the ab plane and 840 along c, with a harmonic mean of 72. Their density-of-states mass, with all bands and valleys, is 30.1 mₑ. At the edge's own wavevector, the next band of its spin lies 0.06 eV higher. Among the states within 0.1 eV of the edge, that vertical distance falls to about 0.01 eV.", "The gap of these bands, 1.28 eV, is well under HSE06's, 3.15, but HSE06 can overstate the gaps of such compounds, so either may be the nearer.", "The magnetic cell is twice as large as the crystal's primitive cell. That folds the bands, so the next band can be the same one, brought from another wavevector.", "The remaining notes are on the crystal's structure and ground state.", "Without a U, the gap in r²SCAN of a compound with moments on an open d shell can be several times too narrow."], "on_the_method": {"known_error": "We have no test on magnets or on bands as narrow as its electrons', whose masses depend strongly on the functional, and whose real carriers often hop as small polarons."}}, "run_times": {"this_property": ["r²SCAN single point with band energies, 5 runs (20 atoms, 216 k-points, spin-polarised): from 27 s (bands at 42 k-points) to 62 s (bands at 320 k-points) on 16 vCPUs (AMD EPYC), summing to 4.2 min.", "BoltzTraP2, band interpolation and Boltzmann transport (20 atoms, 12 bands, 515 irreducible k-points): 6 s on 4 vCPUs (AMD EPYC).", "Together these used 68 vCPU-minutes."]}}